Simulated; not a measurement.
{"formula": "EuVO4", "space_group": "I4_1/a", "property": "phonon spectrum", "method": {"name": "harmonic phonons by finite displacements in r²SCAN", "program": "The DFT code for the forces and phonopy 4.13 for the interpolation, with our own scripts for the force constants and sums", "known_error": "In our tests of r²SCAN on magnetic insulators, mostly with a U, the highest optical frequency at Γ, without any longitudinal shift, was typically 1% from the measured one and at worst 35% (17 crystals), and the entropy, which lacks the spins' part, up to 22% too low (4)."}, "notes": ["The force constants are from frozen waves at 4 distinct wavevectors, on a superlattice that is at least 10 Å across.", "The LO–TO splitting is from Born charges and ε∞ found by perturbation theory with PBEsol+U, on the crystal as relaxed in PBEsol+U, with a U of 8.8 eV on Eu and 2.4 eV on V, so the longitudinal modes and the highest frequency are less sure than the rest.", "The optical frequencies at Γ are without the shift of the longitudinal modes.", "The sums over the modes are given whether or not the crystal survives to each temperature, and leave out anharmonicity, thermal expansion and the spins' part.", "An instability between the calculated wavevectors could be missed, as could a weak one to a uniform strain.", "The Debye temperature is that of a Debye spectrum with the same mean frequency, and can lie far from the usual one, which rests on the sound waves.", "The dispersion's lines are in the reciprocal axes of the conventional cell, and run from Γ up to the wave that doubles the primitive cell. A point with * is interpolated, which is least sure for the lowest branches, and can make a real mode imaginary. At ζ = 0 the longitudinal modes have their shift for that direction.", "Wavevectors q are in the reciprocal axes of the conventional cell.", "The remaining notes are on the crystal's structure and ground state.", "A real form can lie above another if it is made at high pressure or temperature. DFT can also misrank two forms, as r²SCAN puts rutile above anatase, and hcp Co above bcc.", "r²SCAN puts Eu's filled 4f levels too high, which narrows the gap of a compound of divalent Eu or closes it, and its volume can be 5% too small. It also binds trivalent Eu too weakly, by about 0.6 eV for each Eu atom beyond its usual error, in our test against measurement.", "Beside the open 4f shell of trivalent Ce, Eu or Yb, the gap in r²SCAN usually opens at the 4f levels, and was 4 to 8 times too narrow in our tests on five oxides.", "r²SCAN can choose the wrong magnetic order, or give one to a crystal that really has none."], "caution": "The crystal's structure or ground state is in some doubt; see the notes after the results.", "values": {"has_imaginary_modes": false, "highest_frequency_cm-1": 878, "optical_frequencies_at_gamma_cm-1": [115, 115, 141, 151, 151, 170, 170, 189, 189, 211, 211, 235, 278, 293, 293, 300, 344, 356, 356, 361, 405, 421, 421, 459, 464, 714, 714, 716, 735, 735, 795, 828, 837], "highest_longitudinal_frequency_at_gamma_cm-1": 877, "frequencies_at_zone_boundary_cm-1": {"q = (0, 0, 1)": [77, 77, 90, 90, 137, 137, 146, 146, 171, 171, 173, 173, 217, 217, 250, 250, 271, 271, 355, 355, 370, 370, 389, 389, 426, 426, 450, 450, 703, 703, 747, 747, 818, 818, 839, 839], "q = (1/2, 0, 1/2)": [85, 95, 101, 112, 123, 149, 152, 158, 174, 176, 196, 206, 223, 230, 238, 263, 268, 297, 313, 339, 369, 372, 374, 385, 419, 434, 434, 451, 712, 715, 738, 746, 778, 831, 836, 874], "q = (1/2, 1/2, 0)": [87, 87, 102, 102, 129, 129, 158, 158, 201, 201, 206, 206, 214, 214, 243, 243, 275, 275, 320, 320, 365, 365, 405, 405, 407, 407, 447, 447, 726, 726, 748, 748, 801, 801, 837, 837]}, "dispersion_cm-1": {"(ζ, 0, 0)": {"ζ = 0": [0, 0, 0, 115, 115, 141, 151, 170, 171, 180, 189, 189, 211, 235, 263, 278, 293, 293, 300, 344, 356, 361, 375, 405, 421, 421, 459, 464, 714, 716, 735, 735, 795, 828, 837, 877], "ζ = 1/2*": [84, 88, 112, 114, 119, 145, 157, 164, 167, 168, 203, 214, 221, 222, 236, 264, 268, 288, 331, 333, 357, 376, 380, 392, 415, 427, 437, 451, 711, 715, 738, 751, 775, 831, 836, 874], "ζ = 1": [77, 77, 90, 90, 137, 137, 146, 146, 171, 171, 173, 173, 217, 217, 250, 250, 271, 271, 355, 355, 370, 370, 389, 389, 426, 426, 450, 450, 703, 703, 747, 747, 818, 818, 839, 839]}, "(ζ, ζ, 0)": {"ζ = 0": [0, 0, 0, 115, 115, 141, 151, 170, 171, 180, 189, 189, 211, 235, 263, 278, 293, 293, 300, 344, 356, 361, 375, 405, 421, 421, 459, 464, 714, 716, 735, 735, 795, 828, 837, 877], "ζ = 1/4*": [60, 73, 108, 116, 118, 130, 157, 164, 181, 181, 196, 206, 225, 240, 248, 248, 271, 296, 307, 330, 352, 373, 390, 397, 407, 426, 433, 465, 729, 731, 732, 749, 765, 834, 835, 864], "ζ = 1/2": [87, 87, 102, 102, 129, 129, 158, 158, 201, 201, 206, 206, 214, 214, 243, 243, 275, 275, 320, 320, 365, 365, 405, 405, 407, 407, 447, 447, 726, 726, 748, 748, 801, 801, 837, 837]}, "(0, 0, ζ)": {"ζ = 0": [0, 0, 0, 115, 115, 141, 151, 151, 171, 189, 189, 208, 211, 211, 235, 293, 293, 300, 311, 344, 356, 356, 361, 405, 421, 421, 464, 473, 714, 714, 735, 735, 795, 828, 837, 852], "ζ = 1/2*": [47, 47, 80, 106, 106, 147, 152, 152, 168, 175, 175, 191, 217, 217, 240, 280, 281, 281, 327, 360, 364, 364, 370, 397, 423, 423, 457, 465, 708, 708, 742, 742, 802, 831, 832, 848], "ζ = 1": [77, 77, 90, 90, 137, 137, 146, 146, 171, 171, 173, 173, 217, 217, 250, 250, 271, 271, 355, 355, 370, 370, 389, 389, 426, 426, 450, 450, 703, 703, 747, 747, 818, 818, 839, 839]}}, "density_of_states": {"bin_width_cm-1": 50, "percent_of_modes": [0, 6, 11, 14, 11, 9, 6, 10, 10, 2, 0, 0, 0, 0, 11, 3, 7, 2]}, "mean_frequency_cm-1": 370, "mean_frequency_by_element_cm-1": {"Eu": 127, "V": 401, "O": 424}, "debye_temperature_of_the_mean_frequency_K": 710, "widest_gap_cm-1": 230, "branch_groups": [{"branches": 28, "range_cm-1": [0, 473], "kinetic_energy_percent": {"O": 65, "Eu": 21, "V": 14}}, {"branches": 8, "range_cm-1": [703, 878], "kinetic_energy_percent": {"O": 74, "V": 26}}], "zero_point_energy_meV_per_atom": 68.9, "vibrational_free_energy_meV_per_atom": {"50 K": 69, "100 K": 67, "200 K": 58, "298 K": 41, "600 K": -47, "1000 K": -218}, "vibrational_entropy_J_per_K_mol_atoms": {"50 K": 1.2, "100 K": 5.0, "200 K": 13.2, "298 K": 20.0, "600 K": 34.7, "1000 K": 46.8}, "isochoric_heat_capacity_J_per_K_mol_atoms": {"50 K": 3.0, "100 K": 8.3, "200 K": 15.2, "298 K": 18.8, "600 K": 22.9, "1000 K": 24.1}, "isochoric_specific_heat_at_298_K_J_per_g_K": 0.422, "mean_on_site_force_constant_N_per_m": {"Eu": 177, "V": 700, "O": 218}, "rms_displacement_along_one_axis_at_298_K_Å": {"Eu": 0.069, "V": 0.065, "O": 0.087}, "rms_displacement_along_one_axis_at_0_K_Å": {"Eu": 0.032, "V": 0.037, "O": 0.058}, "rms_displacement_by_axis_at_298_K_Å": {"Eu": {"c": 0.066, "perpendicular to c": 0.071}, "V": {"c": 0.073, "perpendicular to c": 0.061}, "O": {"c": 0.088, "perpendicular to c": 0.087}}}, "measured": ["Measured on EuVO4 (I41/amd): highest zone-centre phonon 871 cm⁻¹ (Raman).", "Measured on EuVO4 (I41/amd): highest zone-centre phonon 877.8 cm⁻¹ (77 K, Raman scattering)."], "structure": {"origin_choice": 2, "cell": {"a": 5.094, "c": 11.4}, "sites": [["Eu", "4a", 0, 0.25, 0.125], ["V", "4b", 0, 0.25, 0.625], ["O", "16f", 0.1404, 0.0007, 0.7054]], "relaxed_in": "r²SCAN", "starting_structure": "a calculated one from the Materials Project"}, "ground_state": {"method": "r²SCAN", "program": "dft", "energy_above_hull_meV_per_atom": 12, "magnetic_order": "ferromagnetic", "kind_of_order_is_decided_in_this_method": false}, "notes_on_the_results": {"notes": ["The zone's boundary is listed only where a wave doubles the cell. The softest mode there has 73% of its kinetic energy on Eu, 15% on O and 12% on V, and moves the atoms mostly perpendicular to c. Eu moves furthest.", "The forces are those of its calculated ferromagnetic order at 0 K.", "The remaining notes are on the crystal's structure and ground state.", "The crystal lies 12 meV per atom above another structure of this formula, one from the Materials Project in space group I4_1/amd.", "Its Eu has a moment of about 6 μB, which marks it as trivalent, or nearly so. The real trivalent ion has no moment in its ground state, since its orbital moment, which is left out here, cancels its spin. r²SCAN also puts its one empty majority-spin 4f level at or just above the Fermi level, which closes any real gap or makes it far too narrow.", "The magnetic order is undecided, since the lowest states are too close to rank with confidence.", "The gap depends on the order: in r²SCAN and on the same k-points, another state, with opposed spins and no net moment, has a gap that is 0.08 eV wider."]}, "run_times": {"this_property": ["r²SCAN single point, 43 runs (spin-polarised): from 13 s (12 atoms, 8×8×8 k-mesh) to 2.5 min (24 atoms, 256 k-points) on 16 vCPUs (AMD EPYC), summing to 68 min.", "PBEsol+U single point, 5 runs (12 atoms, spin-polarised): from 8 s (75 k-points) to 24 s (256 k-points) on 4 vCPUs (AMD EPYC), summing to 59 s.", "PBEsol+U search for the lowest filling of the orbitals, 2 runs (12 atoms, 16 k-points, spin-polarised, light settings): 5 to 38 s each on 4 vCPUs (AMD EPYC).", "PBEsol+U relaxation (12 atoms, 75 k-points, spin-polarised, 5 steps): 15 s on 4 vCPUs (AMD EPYC).", "PBEsol+U single point with band energies (12 atoms, 256 k-points, bands at 81 k-points, spin-polarised): 9 s on 16 vCPUs (AMD EPYC).", "PBEsol+U single point with band energies (12 atoms, 256 k-points, bands at 13 k-points, spin-polarised): 22 s on 4 vCPUs (AMD EPYC).", "PBEsol+U DFPT permittivity and Born charges with their ground state (12 atoms, 128 k-points, 128-point k-mesh for the field's response in a reduced basis, 672-point k-mesh for the sum of the electric susceptibility, spin-polarised): 3.2 min on 16 vCPUs (AMD EPYC).", "phonopy, phonon spectrum and thermal properties from given force constants (12 atoms): 14 s on 4 vCPUs (Intel Xeon).", "phonopy, phonon density of states from given force constants (12 atoms): 7 s on 4 vCPUs (Intel Xeon).", "phonopy, phonon dispersion from given force constants (12 atoms): 1 s on 4 vCPUs (Intel Xeon).", "Together these used 19 vCPU-hours."]}}